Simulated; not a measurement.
{"formula": "ZrTiI6", "space_group": "C2/m", "property": "effective masses", "method": {"name": "r²SCAN+U+rVV10 without spin–orbit coupling or phonons, as the bare bands' conductivity masses, averaged over each edge's carriers at 300 K", "program": "The DFT code and BoltzTraP2 26.3.1"}, "notes": ["A carrier's mass is the harmonic mean over directions.", "The distance to the next band is the least at one k-point, among the states within 0.1 eV of the edge.", "The moments are held in their order, which a real crystal may have lost at 300 K. Another order, even of nearly the same energy, can halve or double a heavy mass.", "These masses can depend strongly on the U, and with the same U two codes differed by a quarter in one of our tests. Real carriers in such a crystal may hop as small polarons, which are left out.", "The remaining notes are on the crystal's structure and ground state.", "In our tests on five chlorides and bromides, the gap in r²SCAN with a U was up to 1.5 eV too narrow.", "r²SCAN+U+rVV10 can choose the wrong magnetic order, or give one to a crystal that really has none.", "With a U, an order of the d orbitals can distort a crystal far more than it really does."], "caution": "Some of these results are doubtful; see the notes after them.", "values": {"electron_mass_mₑ": 1.3, "electron_masses_by_direction_mₑ": {"along c": 0.46, "along b": 9.3, "along a": 12}, "electron_density_of_states_mass_mₑ": 2.7, "effective_density_of_conduction_states_at_300_K_per_cm3": 1.1e+20, "distance_to_the_next_conduction_band_of_its_spin_eV": 0.24, "hole_mass_mₑ": 8.6, "hole_masses_by_direction_mₑ": {"along a": 5.2, "along b": 8.2, "along c": 32}, "hole_density_of_states_mass_mₑ": 5.6, "effective_density_of_valence_states_at_300_K_per_cm3": 3.3e+20, "distance_to_the_next_valence_band_of_its_spin_eV": 0.04}, "structure": {"cell": {"a": 7.219, "b": 12.503, "c": 6.771, "beta": 90.21}, "sites": [["Zr", "2a", 0, 0, 0], ["Ti", "2c", 0, 0, 0.5], ["I", "4i", 0.323, 0, 0.2469], ["I", "8j", 0.1597, 0.1617, 0.751]], "relaxed_in": "r²SCAN+U+rVV10 (U = 1.4 eV on Ti)", "starting_structure": "a calculated one from the Open Quantum Materials Database"}, "ground_state": {"method": "r²SCAN+U+rVV10", "program": "dft", "energy_above_hull_meV_per_atom": 0, "magnetic_order": "antiferromagnetic"}, "notes_on_the_results": {"notes": ["HSE06 puts a band edge in another valley, so the masses may differ from these.", "The magnetic cell is twice as large as the crystal's primitive cell. That folds the bands, so the next band can be the same one, brought from another wavevector.", "The remaining notes are on the crystal's structure and ground state.", "The crystal's structure is within 0.1 Å of space group P-31m.", "The crystal's relaxation began in space group P-31m with 8 atoms in the primitive cell, and didn't keep that symmetry."], "on_the_method": {"known_error": "We have no test on magnets or on bands as narrow as its holes', whose masses depend strongly on the functional and the U, and whose real carriers often hop as small polarons."}}, "run_times": {"this_property": ["r²SCAN+U+rVV10 single point with band energies, 5 runs (16 atoms, 60 k-points, spin-polarised): from 52 s (bands at 34 k-points) to 6.4 min (bands at 320 k-points) on 16 vCPUs, summing to 19 min.", "BoltzTraP2, band interpolation and Boltzmann transport (16 atoms, 14 bands, 503 irreducible k-points): 9 s on 4 vCPUs (AMD EPYC).", "Together these used 5.1 vCPU-hours."]}}